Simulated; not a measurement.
{"formula": "Bi4Sb2S9", "space_group": "C2/c", "property": "refractive index and optical absorption", "method": {"name": "r²SCAN with spin–orbit coupling, by independent particles, with the shift that would give HSE06's gap without the coupling, and without excitons, local fields or phonons", "program": "dft", "known_error": "In our tests it missed 15 measured gaps of compounds of Tl, Pb or Bi by 0.4 eV on average, mostly too low, and eight refractive indices were 4% too high."}, "notes": ["Each transition is smeared by 0.1 eV, which limits how well an onset is placed.", "Local fields, which are strong in a molecule or a molecular ion, would lower the index most along its bonds, and can halve the birefringence.", "The remaining notes are on the crystal's structure and ground state.", "Without spin–orbit coupling, the gap in r²SCAN+rVV10 of a compound of Pb, Bi or Po can be far wider than the real one, as it is in PbTe and Bi₂Te₃.", "With spin–orbit coupling a gap in r²SCAN+rVV10 is usually too narrow, so it needn't be nearer the real one than the gap without."], "caution": "Some of these results are doubtful; see the notes after them.", "structure": {"cell": {"a": 11.401, "b": 7.698, "c": 18.958, "beta": 88.01}, "sites": [["Bi", "8f", 0.166, 0.0097, 0.4803], ["Bi", "8f", 0.163, 0.0125, 0.6793], ["Sb", "8f", 0.0095, 0.5002, 0.8457], ["S", "4e", 0, 0.7368, 0.25], ["S", "8f", 0.0174, 0.1599, 0.0731], ["S", "8f", 0.1506, 0.3332, 0.2657], ["S", "8f", 0.1582, 0.2522, 0.5791], ["S", "8f", 0.1767, 0.3496, 0.9035]], "relaxed_in": "r²SCAN+rVV10", "starting_structure": "a calculated one from the Alexandria database"}, "values": {"refractive_index_at_long_wavelengths": 3.27, "electronic_permittivity": 10.7, "refractive_index_at_589_nm": 4.36, "refractive_index_at_589_nm_by_polarisation": {"nearly perpendicular to the bc plane": 4.04, "at 8° from c": 4.36, "along b": 4.66}, "birefringence_at_long_wavelengths": 0.241, "birefringence_at_589_nm": 0.618, "abbe_number": null, "onset_of_direct_absorption_at_1_per_μm_eV": 1.87, "onset_above_band_gap_eV": 0.25, "onset_of_direct_absorption_at_10_per_μm_eV": 2.04, "direct_absorption_at_589_nm_per_μm": 14, "efficiency_of_an_ideal_solar_cell_0.5_μm_thick_by_direct_absorption_percent": 21.1}, "ground_state": {"method": "r²SCAN+rVV10", "program": "dft", "energy_above_hull_meV_per_atom": 75, "magnetic_order": "none"}, "notes_on_the_results": {"notes": ["Every transition is moved up by 0.41 eV, which without the coupling would make the least direct gap 2.25 eV, as in HSE06. The coupling narrows r²SCAN's least direct gap by 0.38 eV, to 1.46 eV, which the shift makes 1.87 eV. It narrows r²SCAN's band gap by 0.31 eV, and the same change turns the 1.92 eV in HSE06 into 1.62 eV.", "The absorption at 589 nm is rough: near that height above the edge, a sum on this k-mesh without the coupling is up to 30% off the converged absorption. The absorption that is given below without the coupling is the converged one.", "The polarisations' onsets lie close together: their spread, from where one reaches 1 per μm to where all do, is 0.02 eV.", "Up to 9 eV, the mean ε₂, smoothed, has a peak of 15 at 3.2 eV.", "Light of 589 nm lies above the direct gap, so the index there is the real part of a complex one, which we haven't tested and which can change fast with the wavelength. The mean index rises by 0.0351 from 656 to 486 nm, for an Abbe number of 95.6, which doesn't count, since the crystal absorbs at or near those wavelengths.", "Sunlight (AM1.5G) offers 24.9 mA/cm² above the band gap of 1.62 eV, of which a film 500 nm thick on a mirror, with no reflection at its front, absorbs 17.5 by direct transitions. With only the radiative loss of a perfect absorber with that gap, a film's efficiency would be 21.1%.", "Without the coupling, by the same functional and shift, absorption would reach 1 per μm at 2.27 eV, which is 0.35 eV above its band gap of 1.92 eV; the spread between polarisations would be 0.09 eV; the index at 589 nm would be 3.77; a film's efficiency would be 13.9%.", "The remaining notes are on the crystal's structure and ground state.", "The ground state's band edges weren't searched for again with spin–orbit coupling, so its gap with that may be too wide."]}, "run_times": {"this_property": ["r²SCAN single point, 2 runs (30 atoms): 5 s (15 k-points) and 15 s (48 k-points) on 16 vCPUs (AMD EPYC).", "r²SCAN single point with band energies, 4 runs (30 atoms, 15 k-points): from 17 s (bands at 26 k-points) to 35 s (bands at 67 k-points) on 16 vCPUs (AMD EPYC), summing to 1.8 min.", "HSE06 single point with band energies (30 atoms, 16 k-points, bands at 9 k-points): 96 s on 32 vCPUs (Intel Xeon).", "r²SCAN+SOC single point with band energies (30 atoms, 15 k-points, with a search for the band edges over many further k-points): 40 s on 16 vCPUs (AMD EPYC).", "r²SCAN+SOC single point with independent-particle optics (30 atoms, 30 k-points, 240-point k-mesh for the optics, 296 empty bands): 95 min on 32 vCPUs (AMD EPYC).", "r²SCAN single point with independent-particle optics, 2 runs (30 atoms, 148 empty bands): 6.7 min (30 k-points, 240-point k-mesh for the optics) and 16 min (24 k-points) on 16 vCPUs (AMD EPYC).", "Together these used 58 vCPU-hours."]}}